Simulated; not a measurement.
{"material": "amorphous Ga₇₉Si₂₁ oxide", "family": "amorphous oxide semiconductors", "design": {"base": "Ga", "second": "Si", "second_percent": 21, "third": null, "third_percent": 0, "fourth": null, "fourth_percent": 0}, "nominal_atomic_percent": {"Ga": 30.33, "O": 61.61, "Si": 8.06}, "method": "One cell of this glass, which learned potentials quenched from the melt and DFT then relaxed. One cell's values scatter about the glass's. Springs kept the hot anions from pairing. So fast a quench leaves more disorder than a real glass has, and the composition may really crystallise or unmix. VASP then calculated the cells in r²SCAN+rVV10 at one k-point, without spin. A learned potential proposes how the ions follow a strain or a field, and directions in which it slides are pinned. That can leave one cell's modulus a fifth too high. The moduli are Voigt's averages, an upper bound. Neighbours are counted within 1.32 times the cation's usual distance to its three nearest anions, and their means are over the cations. The mean bond length averages each kind of bond's median. The formation energy is from the elements' crystals and molecules, with no correction. The electrons' responses are plain r²SCAN's. The spectrum is of independent electrons on a finer mesh, with the empty bands raised by HSE06's shift. Tauc's line is fitted where α is 30,000 to 200,000 per cm, and no gap is given where it ends well below the cells' lowest transitions. The index is at 633 nm, from ε∞ in a finite field, with that spectrum's dispersion.", "check_against_measurements": {"summary": "Against measurements on dense films and bulk glasses of oxides and oxynitrides, this method's mean error, and its root-mean-square error in a change, were: density 1% low and 5% (45 cases); Young's modulus 18% low and 21% (29 cases); index 1% high and 3% (34 cases); dielectric constant κ 3% low and 37% (76 cases); Tauc gap 13% low and 23% (31 cases, and 1 with no value). Over amorphous materials of all sorts, they were 1% high and 2% for 50 bond lengths, and 1% high and 13% for 53 coordination numbers. No formation energy or thermal conductivity was compared.", "properties": {"density": {"bar": "met", "least_change_taken_as_resolved": "12%"}, "Young's modulus": {"bar": "missed, with an error in a change of 21% (23% among films), against a bar of 11% and 64% for predicting no change", "least_change_taken_as_resolved": "26%"}, "refractive index": {"bar": "missed, with an error in a change of 4.1% among films, against a bar of 3.5% and 19% for predicting no change", "least_change_taken_as_resolved": "7%"}, "dielectric constant κ": {"bar": "missed, with an error in a change of 37% (45% among films), against a bar of 15% and 90% for predicting no change", "least_change_taken_as_resolved": "57%"}, "mean bond length": {"bar": "missed, with an error in a change of 2.7% among films, against a bar of 2% and 22% for predicting no change", "least_change_taken_as_resolved": "4%"}, "mean coordination number": {"bar": "missed, with an error in a change of 13% (15% among films), against a bar of 10% and 69% for predicting no change", "least_change_taken_as_resolved": "17%"}}}, "atoms_in_the_cell": {"Ga": 30, "O": 61, "Si": 8}, "density_g_per_cm3": 4.423, "youngs_modulus_gpa": 85.131, "mean_coordination": 4.395, "mean_bond_length_angstrom": 1.833, "formation_energy_ev_per_atom": -2.186, "bulk_modulus_gpa": 66.508, "shear_modulus_gpa": 33.082, "failures": [], "structure_from_the_learned_potential": {"cubic_cell_side_angstrom": 10.871, "positions_angstrom": {"Ga": [[2.898, 2.752, 1.93], [5.353, 4.223, 7.77], [2.401, 0.381, 4.223], [8.605, 8.752, 7.223], [4.431, 9.175, 9.469], [6.421, 4.844, 0.999], [1.033, 8.783, 7.349], [10.109, 1.017, 3.359], [9.732, 3.379, 8.201], [4.464, 2.7, 10.501], [0.988, 4.902, 10.0], [10.44, 8.798, 2.128], [7.868, 5.985, 9.009], [2.728, 8.001, 2.181], [1.398, 9.866, 10.74], [3.286, 3.509, 5.896], [3.275, 6.655, 7.561], [10.698, 3.738, 2.254], [2.482, 5.19, 3.72], [1.369, 1.904, 9.704], [10.142, 10.845, 5.962], [7.11, 1.124, 5.188], [5.726, 4.039, 4.476], [6.225, 2.087, 2.13], [4.47, 9.723, 6.255], [4.112, 10.818, 1.24], [9.562, 0.771, 0.567], [5.27, 9.744, 3.564], [10.179, 7.858, 9.77], [9.556, 5.833, 0.637]], "O": [[3.173, 10.14, 10.54], [7.221, 3.223, 1.145], [7.807, 5.777, 0.001], [3.643, 4.886, 7.23], [7.517, 1.956, 6.748], [10.588, 3.055, 3.997], [0.35, 0.815, 7.162], [8.886, 0.59, 4.698], [0.598, 9.024, 9.257], [5.919, 9.466, 10.504], [0.58, 0.177, 4.381], [4.657, 3.114, 1.536], [9.622, 5.36, 2.497], [2.684, 6.919, 3.612], [10.502, 6.09, 9.649], [2.282, 10.062, 6.861], [10.302, 8.969, 6.422], [9.76, 10.464, 2.078], [3.613, 9.925, 4.611], [6.201, 5.993, 7.908], [10.204, 5.499, 5.011], [2.773, 5.091, 9.876], [0.538, 3.39, 9.059], [10.418, 3.291, 6.546], [8.641, 10.585, 7.322], [5.228, 3.283, 6.186], [8.427, 4.592, 8.11], [5.857, 8.004, 3.608], [6.295, 5.31, 2.922], [10.774, 4.42, 0.553], [2.618, 7.03, 0.659], [5.628, 0.353, 2.422], [6.62, 2.49, 3.951], [7.834, 0.355, 0.355], [4.078, 9.224, 2.125], [10.623, 7.662, 3.5], [1.741, 4.051, 2.436], [5.997, 10.5, 5.202], [1.598, 7.109, 7.309], [6.743, 0.583, 8.866], [2.566, 1.447, 8.408], [2.652, 1.621, 5.783], [6.162, 5.9, 5.262], [4.573, 7.635, 6.519], [9.79, 7.751, 0.708], [1.652, 4.391, 5.277], [1.303, 9.165, 1.576], [3.893, 4.016, 4.132], [3.932, 7.342, 9.273], [5.527, 3.557, 9.394], [2.662, 2.431, 0.066], [5.194, 1.008, 0.002], [4.763, 10.012, 7.948], [7.194, 8.023, 6.409], [5.015, 5.804, 0.352], [8.191, 6.943, 3.94], [2.842, 0.996, 2.505], [0.384, 0.579, 10.586], [8.6, 7.772, 8.792], [9.998, 2.064, 1.818], [9.081, 1.818, 8.93]], "Si": [[0.021, 4.038, 5.272], [6.624, 6.659, 3.799], [6.055, 6.942, 6.569], [6.512, 0.092, 10.366], [7.988, 1.078, 8.001], [3.645, 6.279, 10.573], [9.69, 6.396, 3.778], [1.951, 0.792, 7.084]]}}, "structure_relaxed_by_dft": {"cubic_cell_side_angstrom": 10.732, "positions_angstrom": {"Ga": [[3.081, 2.86, 2.02], [5.903, 4.033, 7.596], [2.447, 0.354, 4.141], [8.489, 8.597, 6.927], [4.372, 9.09, 9.382], [6.21, 4.685, 0.892], [1.063, 8.51, 7.204], [10.006, 1.123, 3.231], [9.411, 3.223, 8.114], [4.39, 2.633, 10.248], [0.752, 4.987, 9.665], [10.15, 8.811, 2.05], [7.821, 5.937, 8.837], [2.556, 7.879, 2.223], [1.296, 9.706, 10.58], [3.49, 3.345, 5.882], [3.198, 6.301, 7.64], [10.652, 3.826, 2.173], [2.466, 5.111, 3.845], [1.374, 1.948, 9.647], [10.145, 10.68, 5.782], [7.057, 1.17, 5.182], [5.754, 3.927, 4.204], [6.479, 1.934, 1.923], [4.435, 9.61, 6.253], [3.981, 10.667, 1.241], [9.349, 0.999, 0.367], [5.238, 9.613, 3.507], [9.906, 7.752, 9.552], [9.173, 5.831, 0.772]], "O": [[3.056, 10.014, 10.404], [7.383, 3.311, 1.103], [7.529, 5.802, 10.689], [3.901, 4.691, 7.118], [7.368, 1.794, 6.925], [10.53, 3.011, 3.923], [0.414, 0.937, 6.969], [8.823, 0.659, 4.63], [0.566, 8.812, 9.092], [5.744, 9.233, 10.649], [0.614, 0.164, 4.218], [4.837, 3.039, 1.423], [9.383, 5.294, 2.563], [2.608, 6.854, 3.712], [9.988, 5.957, 9.141], [2.265, 9.888, 6.888], [10.238, 8.756, 6.189], [9.522, 10.49, 1.927], [3.582, 9.718, 4.593], [6.171, 6.009, 7.788], [10.455, 5.49, 4.887], [2.544, 5.234, 9.465], [0.332, 3.323, 9.004], [10.021, 3.37, 6.442], [8.745, 10.404, 7.177], [5.475, 3.199, 5.957], [7.901, 4.276, 8.056], [6.135, 8.013, 3.331], [6.265, 5.262, 2.868], [10.67, 4.774, 0.563], [2.352, 6.901, 0.69], [5.518, 0.344, 2.342], [6.751, 2.407, 3.777], [7.51, 0.659, 0.622], [3.93, 9.067, 2.152], [10.277, 7.699, 3.442], [1.789, 4.11, 2.419], [5.917, 10.437, 5.157], [1.538, 6.804, 7.23], [7.018, 10.659, 8.949], [2.588, 1.529, 8.34], [2.821, 1.499, 5.742], [5.798, 5.962, 5.157], [4.358, 7.609, 6.584], [9.553, 7.696, 0.634], [1.754, 4.138, 5.37], [1.186, 9.095, 1.592], [3.883, 3.807, 3.978], [3.87, 7.291, 9.232], [5.546, 3.54, 9.292], [2.631, 2.591, 0.119], [5.033, 0.916, 10.548], [4.728, 10.069, 7.933], [6.911, 8.094, 6.246], [4.676, 5.586, 0.457], [8.094, 6.578, 4.354], [2.833, 1.061, 2.457], [0.346, 0.573, 10.364], [8.336, 7.776, 8.573], [10.003, 2.182, 1.646], [8.914, 1.661, 9.07]], "Si": [[0.109, 3.939, 5.243], [6.568, 6.586, 3.808], [5.835, 6.942, 6.497], [6.378, 10.692, 10.41], [7.964, 0.806, 8.034], [3.431, 6.231, 10.458], [9.583, 6.324, 3.834], [2.009, 0.778, 7.042]]}}, "run_times": ["melt and quench on the learned potential PET-MAD-S 1.6, 6 runs (99 atoms): 1,923 to 4,540 s each on 16 vCPUs (AMD EPYC, Intel Xeon).", "r²SCAN+rVV10 relaxation in VASP, 6 runs (99 atoms): 463 to 1,542 s each on 16 vCPUs (AMD EPYC, Intel Xeon).", "r²SCAN response to a field in VASP, 4 runs (99 atoms): 1,075 to 2,278 s each on 16 vCPUs (AMD EPYC, Intel Xeon).", "r²SCAN+rVV10 force constants in VASP, 4 runs (99 atoms): 901 to 1,079 s each on 16 vCPUs (Intel Xeon).", "r²SCAN+rVV10 elastic constants in VASP, 6 runs (99 atoms): 1,430 to 2,176 s each on 16 vCPUs (AMD EPYC, Intel Xeon).", "HSE06 levels in VASP, 4 runs (99 atoms): 195 to 377 s each on 16 vCPUs (AMD EPYC, Intel Xeon).", "r²SCAN optical spectrum in VASP, 4 runs (99 atoms): 1,307 to 2,026 s each on 16 vCPUs (AMD EPYC, Intel Xeon)."]}